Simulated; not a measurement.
{"reaction": "BCl2(NiPr2) → BHCl2 + iPrN=CMe2", "what": "β-Hydride elimination from NiPr2 in dichloro(diisopropylamino)borane, in the gas", "ligands": {"NiPr2": "diisopropylamido"}, "about": "Each species is calculated as one uncharged molecule in vacuum, in its lowest form found, whatever its form in a real solid, liquid or vapour. Molecules are chosen to fill series, and some have never been made.", "series": ["β-Hydride elimination from NiPr2 in MCl2(NiPr2), in the gas", "β-Hydride elimination from X in BCl2X, in the gas", "β-Hydride elimination from NiPr2 in B(NiPr2)Z2, in the gas"], "method": {"program": "Our DFT code, in Gaussian basis sets, with all electrons and scalar relativity (X2C).", "structures": "Shapes, conformers and spins were searched with the learned potential OrbMol-v2. The lowest few of each spin were then relaxed in PBE0-D3(BJ), which also gave the harmonic vibrations. That used x2c-TZVPPall on C and H, and the energies' basis on other atoms.", "energies": "Single points on those structures, each with a search for lower electronic states, in x2c-TZVPPall (quadruple zeta from K on) with added diffuse functions, and with no counterpoise correction. Open shells are unrestricted, and so is a singlet where that lowers it. Each species has the spin that is lowest in ωB97M-V, which is the main method. ωB97M(2) is a double hybrid.", "CCSD(T)": "On restricted Hartree–Fock orbitals, in x2c-TZVPPall, plus MP2's change on going to x2c-QZVPPall with added diffuse functions. Hf to Hg instead have cc-pwCVTZ-PP and cc-pwCVQZ-PP, with core potentials. The valence is correlated, with any shells just under it, and the rest is frozen. It isn't extrapolated to a complete basis.", "ωB97M-V in PySCF": "A repeat in a second code, PySCF, on the same structures, in def2-TZVPPD, which has core potentials beyond Kr and otherwise no relativity.", "thermal_terms": "An ideal gas at 1 bar, of rigid rotors with PBE0-D3(BJ)'s unscaled harmonic vibrations. The entropy of modes under about 100 cm⁻¹ is damped by Grimme's formula. Only one conformer counts, so entropies and free energies of floppy molecules are rough. All the methods share these terms, and the spin–orbit shift.", "charges_and_bond_orders": "Intrinsic charges and spin populations come from our DFT code's own form of intrinsic atomic orbitals, and bond orders are Wiberg–Mayer indices in similar orbitals.", "spin_orbit_coupling": "Only degenerate radicals' first-order lowering is counted, from their PBE0 orbitals, or for a free atom from our DFT code's built-in PBE atom."}, "check_against_measurements": "This kind of step is unchecked, as the check had no such case. On 16 measured enthalpies of reductive elimination (of H2, CH4, SiH4 or a halogen, mostly from groups 13 and 14), ωB97M-V is off by a mean of 11 kJ/mol (3.7%), and passes the marks that were set beforehand.", "check_of_the_search": "Of 139 random reactions that were searched again, with 2.5 times the effort and other random starts, 0 of 263 species and 2 of 32 saddles came out over 4 kJ/mol lower. The largest fall in a barrier was 41 kJ/mol (13%). The reaction enthalpies moved by a mean of 0.1 kJ/mol (0.04%). That leaves out 1 whose repeat hadn't ended.", "products_less_reactants": {"enthalpy_at_298_K_kJ_per_mol": {"ωB97M-V": 194.5, "PBE0-D3(BJ)": 199.4, "r²SCAN-D4": 188.3, "ωB97M(2)": 195.1, "CCSD(T)": 192.7, "ωB97M-V in PySCF": 194.9}, "agreement": "The 6 values agree on its sign. They span 11 kJ/mol, or 6% of ωB97M-V's.", "its_parts_kJ_per_mol": {"ωB97M-V electronic energy": 212.4, "spin–orbit shift": 0.0, "PBE0-D3(BJ) zero-point energy": -21.1, "heating to 298 K": 3.2}, "PBE0-D3(BJ)_entropy_at_298_K_J_per_mol_K": 201, "ωB97M-V_Gibbs_energy_at_1_bar_kJ_per_mol": {"298 K": 135, "500 K": 94, "700 K": 54}, "D3(BJ)_dispersion's_part_of_PBE0's_value_kJ_per_mol": 21.8}, "barrier": {"path": "One step, in the reactant's spin, in which a hydrogen moves from the ligand's β carbon to the centre, through a four-membered ring. No other mechanism was searched, and one may be faster.", "search": "It's the lowest found in 24 tries with the learned potential OrbMol-v2, refined in PBE0-D3(BJ). Only the potential's own saddle, which lies close by, was followed downhill to both sides.", "check_against_measurements": "This reaction counts as unchecked, as the check had too few cases like it. A check on 9 measured activation energies (of β-hydride elimination from alkyls of B, Al and Ga, and of the decay of SiH4, Si2H6 and GeH4) missed its marks, as only 5 gave a saddle in PBE0. With ωB97M-V added for such saddles, 9 of the same cases give one, and ωB97M-V is off by a mean of 10 kJ/mol (6.3%), and most on Si2H6, whose saddle lies under its products. Its changes between like molecules are 83% off, and too few are clear for a verdict.", "from_the_separate_reactants_to_the_saddle_without_tunnelling": {"enthalpy_at_298_K_kJ_per_mol": {"ωB97M-V": 203.7, "PBE0-D3(BJ)": 199.3, "r²SCAN-D4": 192.6, "ωB97M(2)": 209.9, "CCSD(T)": 213.8, "ωB97M-V in PySCF": 203.7}, "agreement": "The 6 values agree on its sign. They span 21 kJ/mol, or 10% of ωB97M-V's.", "its_parts_kJ_per_mol": {"ωB97M-V electronic energy": 219.3, "spin–orbit shift": 0.0, "PBE0-D3(BJ) zero-point energy": -15.0, "heating to 298 K": -0.5}, "PBE0-D3(BJ)_entropy_at_298_K_J_per_mol_K": 2, "ωB97M-V_Gibbs_energy_at_1_bar_kJ_per_mol": {"298 K": 203, "500 K": 202, "700 K": 201}, "D3(BJ)_dispersion's_part_of_PBE0's_value_kJ_per_mol": -1.1}, "saddle_in_PBE0-D3(BJ)": {"imaginary_wavenumber_cm⁻¹": 349, "breaking": [{"bond": "C–H", "length_Å": 1.837, "order": 0.13}, {"bond": "B–N", "length_Å": 1.579, "order": 0.76}], "forming": [{"bond": "B–H", "length_Å": 1.246, "order": 0.75}], "moving_hydrogen's_intrinsic_charge_e": 0.05, "centre's_intrinsic_charge_e": 0.02, "atoms_Å": "B 0.000 0.000 0.000; Cl -0.230 0.090 -1.808; Cl 0.584 1.551 0.798; C -3.036 -0.690 2.415; C -2.046 0.201 1.682; C -2.785 1.239 0.858; N -1.240 -0.609 0.765; C -0.416 -1.580 1.183; C -0.265 -2.786 0.318; C 0.093 -1.684 2.580; H -3.668 -1.219 1.699; H -2.549 -1.427 3.054; H -3.678 -0.079 3.051; H -1.408 0.719 2.407; H -2.093 1.884 0.320; H -3.434 0.747 0.132; H -3.398 1.862 1.511; H 0.940 -0.783 0.235; H -0.471 -2.546 -0.723; H -1.022 -3.502 0.659; H 0.716 -3.249 0.423; H -0.526 -2.398 3.129; H 0.074 -0.726 3.094; H 1.108 -2.081 2.571"}}, "rates": {"method": "Transition-state theory for this one path, with no tunnelling or recrossing. It's capped where the step or its reverse would outrun the collisions of hard spheres 5 Å across. It's the forward rate alone, in the high-pressure limit, so a small molecule at a reactor's pressure can be far slower, and a surface far faster. The rates aren't checked against measurements, and an error of 10 kJ/mol changes one 8-fold at 300 °C. The methods share their entropies, whose error can be tenfold too, and isn't in the spread.", "200 °C": {"log10_of_the_rate_per_s": {"ωB97M-V": -9.3, "PBE0-D3(BJ)": -8.8, "r²SCAN-D4": -8.1, "ωB97M(2)": -10.0, "CCSD(T)": -10.4}, "spread_across_methods_in_powers_of_ten": 2.3, "in_ωB97M-V": {"set_by": "the saddle", "ΔH_kJ_per_mol": 204, "log10_of_the_prefactor_of_exp(−ΔH/RT)_per_s": 13.1}}, "300 °C": {"log10_of_the_rate_per_s": {"ωB97M-V": -5.3, "PBE0-D3(BJ)": -4.9, "r²SCAN-D4": -4.3, "ωB97M(2)": -5.9, "CCSD(T)": -6.2}, "spread_across_methods_in_powers_of_ten": 1.9, "in_ωB97M-V": {"set_by": "the saddle", "ΔH_kJ_per_mol": 204, "log10_of_the_prefactor_of_exp(−ΔH/RT)_per_s": 13.2}}, "400 °C": {"log10_of_the_rate_per_s": {"ωB97M-V": -2.5, "PBE0-D3(BJ)": -2.1, "r²SCAN-D4": -1.6, "ωB97M(2)": -2.9, "CCSD(T)": -3.2}, "spread_across_methods_in_powers_of_ten": 1.6, "in_ωB97M-V": {"set_by": "the saddle", "ΔH_kJ_per_mol": 203, "log10_of_the_prefactor_of_exp(−ΔH/RT)_per_s": 13.3}}}, "species": [{"species": "BCl2(NiPr2)", "name": "dichloro(diisopropylamino)borane", "formula": "C6H14BCl2N", "spin": "singlet", "starts_relaxed": {"by the learned potential": 32, "by DFT, until clearly higher": 1}, "in_PBE0-D3(BJ)": {"bonds_to_the_centre": [{"ligand": "Cl", "count": 2, "distances_Å": {"B–Cl": 1.777}, "bond_order": 1.1, "relaxed_force_constant_N_per_m": 309, "ligand's_intrinsic_charge_e": -0.12}, {"ligand": "NiPr2", "count": 1, "distances_Å": {"B–N": 1.388}, "bond_order": 1.35, "relaxed_force_constant_N_per_m": 657, "ligand's_intrinsic_charge_e": 0.03}], "angles_degrees": {"Cl–B–Cl": [114], "Cl–B–N": [122, 124]}, "centre's_charge_e": {"intrinsic": 0.2, "Bader": 2.11}, "dipole_moment_D": 3.36, "highest_filled_level_eV": -7.4, "orbital_gap_eV": 7.1, "zero_point_energy_kJ_per_mol": 534.7, "entropy_at_298_K_J_per_mol_K": 454, "strongest_harmonic_infrared_bands_[cm⁻¹,km/mol]": [[929, 117], [1179, 107], [1358, 172], [1520, 130], [3134, 80]], "atoms_Å": "B 0.000 0.000 0.000; Cl 1.480 -0.462 -0.867; Cl -0.545 1.655 -0.328; C -3.081 -0.290 0.686; C -1.893 -0.548 1.600; C -1.689 0.553 2.629; N -0.659 -0.873 0.855; C -0.155 -2.237 1.086; C -1.137 -3.292 0.599; C 0.253 -2.452 2.536; H -2.961 0.630 0.117; H -3.214 -1.114 -0.016; H -3.990 -0.201 1.285; H -2.128 -1.453 2.161; H -0.849 0.318 3.284; H -1.498 1.516 2.158; H -2.585 0.649 3.245; H 0.744 -2.330 0.481; H -1.378 -3.138 -0.454; H -2.069 -3.288 1.169; H -0.694 -4.283 0.706; H -0.596 -2.398 3.220; H 0.989 -1.708 2.844; H 0.700 -3.441 2.649"}}, {"species": "BHCl2", "name": "dichloroborane", "formula": "HBCl2", "spin": "singlet", "starts_relaxed": {"by the learned potential": 16, "by DFT, until clearly higher": 3}, "in_PBE0-D3(BJ)": {"bonds_to_the_centre": [{"ligand": "H", "count": 1, "distances_Å": {"B–H": 1.186}, "bond_order": 0.95, "relaxed_force_constant_N_per_m": 395, "ligand's_intrinsic_charge_e": 0.03}, {"ligand": "Cl", "count": 2, "distances_Å": {"B–Cl": 1.734}, "bond_order": 1.27, "relaxed_force_constant_N_per_m": 369, "ligand's_intrinsic_charge_e": -0.05}], "angles_degrees": {"Cl–B–Cl": [121], "Cl–B–H": [120]}, "centre's_charge_e": {"intrinsic": 0.07, "Bader": 2.01}, "dipole_moment_D": 0.47, "highest_filled_level_eV": -9.27, "orbital_gap_eV": 7.47, "zero_point_energy_kJ_per_mol": 39.0, "entropy_at_298_K_J_per_mol_K": 268, "strongest_harmonic_infrared_bands_[cm⁻¹,km/mol]": [[745, 27], [783, 9], [911, 177], [1095, 256], [2697, 69]], "atoms_Å": "B 0.000 0.000 0.000; H -0.209 -0.085 -1.164; Cl 1.224 1.085 0.574; Cl -0.923 -0.961 1.110"}}, {"species": "iPrN=CMe2", "name": "N-isopropyl-2-propanimine", "formula": "C6H13N", "smiles": "CC(C)=NC(C)C", "spin": "singlet"}], "run_times": ["search over shapes, conformers and spins, with the learned potential OrbMol-v2, 3 runs (4 to 24 atoms): 22 to 254 s each on 4 vCPUs (AMD EPYC).", "PBE0-D3(BJ) relaxations and vibrations, in our DFT code, 2 runs (20 to 24 atoms): 37 to 264 s each on 8 vCPUs (AMD EPYC).", "single points in four functionals, with PBE0's charges and bond orders, in our DFT code, 3 runs (20 to 24 atoms): 65 to 226 s each on 8 vCPUs (AMD EPYC).", "PBE0-D3(BJ) relaxations and vibrations, in our DFT code (4 atoms): 49 s on 4 vCPUs (AMD EPYC).", "single points in four functionals, with PBE0's charges and bond orders, in our DFT code (4 atoms): 21 s on 4 vCPUs (AMD EPYC).", "CCSD(T) in a triple-zeta basis, and MP2 in a quadruple-zeta one, in our DFT code, 2 runs (24 atoms): 900 to 999 s each on 32 vCPUs (Intel Xeon).", "CCSD(T) in a triple-zeta basis, and MP2 in a quadruple-zeta one, in our DFT code (4 atoms): 15 s on 4 vCPUs (AMD EPYC).", "CCSD(T) in a triple-zeta basis, and MP2 in a quadruple-zeta one, in our DFT code (20 atoms): 142 s on 16 vCPUs (AMD EPYC).", "search for the saddle point, with the learned potential OrbMol-v2 (24 atoms): 577 s on 4 vCPUs (AMD EPYC).", "PBE0-D3(BJ) saddle search and vibrations, in our DFT code (24 atoms): 187 s on 8 vCPUs (AMD EPYC)."]}